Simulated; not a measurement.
{"subject": "A step of wet etching: the Si–Ge bond of Si(OH)₃–Ge(SiH₃)₃, attacked in water by HO₂⁻, as an oxidant, with 3 further water molecules", "context": "The cluster is a free molecule that stands for one site of SiGe, with no lattice to hold it. The etchant is met in the SC-1 clean. Clusters and etchants are crossed systematically, so this needn't be a workable etch, and one step's rate isn't a film's etch rate.", "cluster_smiles": "O[Si:1](O)(O)[Ge:2]([SiH3])([SiH3])[SiH3]", "etchant_smiles": "[O-:3][OH:4]", "numbered_atoms": "1 is the centre, 2 leaves it, and 3 or an atom like it attacks, and parts from 4. Protons on N, O, S and halogens are free to move, so the names are of the starting forms.", "total_charge": -1, "method": {"search": "A learned potential (OrbMol-v2), with a correction for the solvent that we fitted to DFT, searched at random for the complexes, intermediates and saddles, with protons passing directly or by way of the other molecules. It kept only paths on which the named etchant breaks the named bond, though a water may bind the centre too, and which leave the cluster's other bonds whole. So an attack by another of the molecules, on another bond or on a capping group may be faster. Most of that search ran on a quicker network that we taught to copy the potential, which then refined the lowest. A further search sought only a 1,2-shift, in which the oxidant's O binds one end of the bond, and the other end moves on to it as the oxidant splits. All structures are closed shells, so no path by way of radicals, or of the solid's own electrons and holes, was searched.", "structures_and_vibrations": "B3LYP-D4 in PySCF, in a C-PCM continuum of water with SMD's radii (but at least 2 Å for metals), then converged the lowest candidates, followed each saddle downhill to both its ends by relaxations in short steps, and gave the vibrations, by differences of its forces. Its basis is def2-SVP on H to F, and def2-TZVP on heavier atoms without the main groups' f functions, with diffuse functions on N, chalcogens and halogens. Every structure, vibration and energy here is from DFT or beyond. ", "energies": "Final energies are single points by PySCF, in the def2-TZVPD basis with density fitting, in SMD's continuum of water at 25 °C, with SMD18's radii for Br and I and at least 2 Å for each metal. Elements past Kr have def2's scalar-relativistic core potentials, and there is no other relativity, no spin–orbit coupling and no counterpoise correction. The second continuum is C-PCM, with 1.2 times the van der Waals radii (1.32 Å for H, and at least 2.4 Å for metals) and no surface tensions. The values in a vacuum are on the same structures. There most ions with two or more negative charges don't bind their last electrons, which only the basis holds in. CCSD(T) is a composite estimate of its basis limit in a vacuum, with ωB97M-V's solvation energy added: Hartree–Fock in quadruple zeta, MP2's correlation extrapolated from triple and quadruple zeta (both by PySCF), and Psi4's DLPNO-CCSD(T) less its local MP2 in triple zeta, with its normal cut-offs, but for a tight one on pairs and looser ones on triples. The bases are jun-cc-pV(n+d)Z for H, B to F and Al to Cl, cc-pwCVnZ for the d block, and aug-cc-pwCVnZ less its highest diffuse shell for the heavier p block, with core potentials from Cu on. The d block's outer cores and the heavier p block's d shells are correlated, and other cores are frozen. On 14 small reactions of ours, the local approximation was 0.014 eV (0.6% of their mean size) from canonical CCSD(T) on average, and at most 0.04 eV (3%), and bound every complex a little too weakly.", "charges_and_bond_orders": "Charges, Wiberg's bond orders (both in intrinsic atomic orbitals) and frontier levels are ωB97M-V's in SMD. Atoms are numbered by their lines in that point's own structure, and angles are in degrees.", "free_energies": "A free energy adds to each method's energy the zero-point and thermal terms of a rigid rotor and harmonic oscillator, with Grimme's free-rotor entropy for soft modes, at 1 mol/L. Each state is the lowest arrangement that was found for it, with no symmetry number or entropy of conformers, so values are for one bond. Changes of conformer and of hydrogen bonds, the moves of protons away from an intermediate's centre or within the reactants' and products' complexes, and a metal's uptake of water are all taken to be fast.", "barriers_and_rates": "The barrier is the largest rise in free energy along the path, from the separate reactants, their complex, or any intermediate that is reached before that rise's top. B3LYP-D4, with estimated thermal terms, judges which minima off the path are so reached. But where such a minimum seemed deep enough to raise the barrier, and its way in lay within about 30 kJ/mol of that top, ωB97M-V at 25 °C settles it for all methods. Every method's barrier is along the path that is lowest by ωB97M-V, which needn't be its own lowest. Rates are Eyring's, with no tunnelling or recrossing. The continuum is that of pure water at 25 °C at every temperature, which is a rough stand-in for a hot or concentrated bath, and its own entropy is counted in the energy. Bringing molecules together costs a gas's entropy here, so a barrier from the separate reactants probably grows too fast with temperature, by roughly 15 kJ/mol in 100 K, and these rates give no reliable activation energy."}, "known_errors": "These calculations missed their check against measurements, in every method. On 31 measured rates of molecules in water, ωB97M-V's barriers are 13 kJ/mol (17%) off on average, which is over a hundredfold in rate. It orders 49 of 53 clearly different pairs of molecules' rates rightly, but its differences are about as far off as the measured ones are large. Against 19 etch rates of Si, Ge and their compounds, each taken as one site's barrier, it's 27 kJ/mol (30%) off, and orders only 16 of 21 clear pairs rightly, so it doesn't predict selectivities. Its 22 activation energies are 30 kJ/mol (51%) too low on average. No molecule tested an oxidation, fluoride's attack on Si, or any bond of Si or Ge but Si–O, and nothing tested HfO₂, ZrO₂, a low-k film or any III–V compound but AlN. For bonds of Ge, ωB97M-V rightly makes SiGe slower than Si in TMAH, but with a barrier 40 kJ/mol (46%) too high. That of Ge in H₂O₂ is 57 (83%) too high, which wrongly makes it slower than Si there, though it really etches far faster. In our oxidations by peroxides, ωB97M-V is on average 14 kJ/mol (about 12% of the barrier) above CCSD(T) at 100 highest saddles whose O–O is over 1.7 Å, by up to 49, but on average level with it at 292 shorter ones. So a barrier with a long O–O is probably too high, and its choice between two mechanisms with unlike O–O lengths is unreliable. The products' complex is the lowest oxidised form that was found, which may lie further steps beyond the last saddle. In our own tests, three new searches in place of the one, with an earlier and less thorough way of following them up, moved 102 barriers by 4 kJ/mol (6%) on average, 13 of them by over 10, and by at most 26. Converging and vibrating the structures again in a triple-zeta basis on every atom moved 21 smaller cases' barriers by 1.2 kJ/mol (1.4%) on average, and by at most 4. The forces leave out the grid's response. Adding it, on a finer grid, moved 34 structures' free energies by 0.3 kJ/mol on average (0.4% of a typical barrier), and by at most 3.", "separate_reactants": {"about": "The zero of every level is the cluster alone at 1 mol/L, and the etchant together with its waters at 1 mol/L, each in the continuum. The etchant's waters are arranged as in a further search, for forms with fewer hydrogen bonds, whose softer vibrations lower the free energy. ", "cluster": {"centre": "Si2", "centre's_charge": 1.62, "centre's_neighbours": [{"atoms": "Si2–Ge5", "group": "Ge(Si)(Si)(Si), which leaves", "length_ang": 2.378, "bond_order": 0.87, "charge": -0.4}, {"atoms": "Si2–O1", "group": "OH", "length_ang": 1.648, "bond_order": 0.77, "charge": -0.91, "hydrogen_bonds_accepted": 0, "angle_from_the_leaving_atom": 105}, {"atoms": "Si2–O3", "group": "OH", "length_ang": 1.648, "bond_order": 0.75, "charge": -0.91, "hydrogen_bonds_accepted": 0, "angle_from_the_leaving_atom": 114}, {"atoms": "Si2–O4", "group": "OH", "length_ang": 1.648, "bond_order": 0.75, "charge": -0.91, "hydrogen_bonds_accepted": 0, "angle_from_the_leaving_atom": 114}], "highest_filled_eV": -9.529, "lowest_empty_eV": 0.703, "imaginary_modes_counted_as_real_per_cm": ["34i"]}, "etchant_with_its_waters": {"molecules": "HO₂⁻ + 3 H₂O", "highest_filled_eV": -8.871, "imaginary_modes_counted_as_real_per_cm": ["54i"]}}, "mechanism": "oxidation in several steps", "lowest_path_found": [{"point": "the reactants' complex", "molecules": "GeSi₄H₁₂O₃ + HO₂⁻ + 3 H₂O", "energy_without_thermal_terms_by_ωB97M-V_kJ_per_mol": -60.9, "centre": "Si2", "centre's_charge": 1.64, "centre's_neighbours": [{"atoms": "Si2–Ge5", "group": "Ge(Si)(Si)(Si), which leaves", "length_ang": 2.398, "bond_order": 0.82, "charge": -0.42}, {"atoms": "Si2–O1", "group": "OH", "length_ang": 1.654, "bond_order": 0.74, "charge": -0.91, "hydrogen_bonds_accepted": 0, "angle_from_the_leaving_atom": 111}, {"atoms": "Si2–O3", "group": "OH", "length_ang": 1.636, "bond_order": 0.78, "charge": -0.95, "hydrogen_bonds_accepted": 0, "angle_from_the_leaving_atom": 111}, {"atoms": "Si2–O4", "group": "OH", "length_ang": 1.635, "bond_order": 0.77, "charge": -0.94, "hydrogen_bonds_accepted": 0, "angle_from_the_leaving_atom": 111}]}, {"point": "saddle 1", "what": "Between the two ends of its descents, Si2–O9 forms.", "unstable_mode_per_cm": "57i", "that_mode_mostly_changes": ["Si2–O9"], "energy_without_thermal_terms_by_ωB97M-V_kJ_per_mol": -50.7, "centre": "Si2", "centre's_charge": 1.6, "centre's_neighbours": [{"atoms": "Si2–Ge5", "group": "Ge(Si)(Si)(Si), which leaves", "length_ang": 2.387, "bond_order": 0.82, "charge": -0.38}, {"atoms": "Si2–O1", "group": "OH", "length_ang": 1.65, "bond_order": 0.75, "charge": -0.92, "hydrogen_bonds_accepted": 0, "angle_from_the_leaving_atom": 115}, {"atoms": "Si2–O3", "group": "OH", "length_ang": 1.688, "bond_order": 0.66, "charge": -0.94, "hydrogen_bonds_accepted": 0, "angle_from_the_leaving_atom": 105}, {"atoms": "Si2–O4", "group": "OH", "length_ang": 1.655, "bond_order": 0.75, "charge": -0.93, "hydrogen_bonds_accepted": 0, "angle_from_the_leaving_atom": 117}, {"atoms": "Si2–O9", "group": "O(O)", "length_ang": 2.485, "bond_order": 0.17, "charge": -0.58, "hydrogen_bonds_accepted": 1, "angle_from_the_leaving_atom": 75}]}, {"point": "intermediate 1", "what": "an adduct", "molecules": "GeSi₄H₁₃O₅⁻ + 3 H₂O", "energy_without_thermal_terms_by_ωB97M-V_kJ_per_mol": -83.3, "centre": "Si2", "centre's_charge": 1.59, "centre's_neighbours": [{"atoms": "Si2–Ge5", "group": "Ge(Si)(Si)(Si), which leaves", "length_ang": 2.431, "bond_order": 0.75, "charge": -0.37}, {"atoms": "Si2–O1", "group": "OH", "length_ang": 1.756, "bond_order": 0.57, "charge": -0.9, "hydrogen_bonds_accepted": 1, "angle_from_the_leaving_atom": 89}, {"atoms": "Si2–O3", "group": "OH", "length_ang": 1.697, "bond_order": 0.68, "charge": -0.89, "hydrogen_bonds_accepted": 1, "angle_from_the_leaving_atom": 130}, {"atoms": "Si2–O4", "group": "OH", "length_ang": 1.7, "bond_order": 0.66, "charge": -0.88, "hydrogen_bonds_accepted": 1, "angle_from_the_leaving_atom": 117}, {"atoms": "Si2–O9", "group": "O(O)", "length_ang": 1.805, "bond_order": 0.54, "charge": -0.57, "hydrogen_bonds_accepted": 0, "angle_from_the_leaving_atom": 80}]}, {"point": "saddle 2", "what": "Between the two ends of its descents, Si2–Ge5 breaks.", "unstable_mode_per_cm": "67i", "that_mode_mostly_changes": ["Si2–Ge5"], "energy_without_thermal_terms_by_ωB97M-V_kJ_per_mol": -78.1, "centre": "Si2", "centre's_charge": 1.82, "centre's_neighbours": [{"atoms": "Si2–Ge5", "group": "Ge(Si)(Si)(Si), which leaves", "length_ang": 3.015, "bond_order": 0.28, "charge": -0.53}, {"atoms": "Si2–O1", "group": "OH", "length_ang": 1.651, "bond_order": 0.74, "charge": -0.91, "hydrogen_bonds_accepted": 0, "angle_from_the_leaving_atom": 87}, {"atoms": "Si2–O3", "group": "OH", "length_ang": 1.669, "bond_order": 0.69, "charge": -0.9, "hydrogen_bonds_accepted": 1, "angle_from_the_leaving_atom": 170}, {"atoms": "Si2–O4", "group": "OH", "length_ang": 1.661, "bond_order": 0.7, "charge": -0.88, "hydrogen_bonds_accepted": 1, "angle_from_the_leaving_atom": 84}, {"atoms": "Si2–O9", "group": "O(O)", "length_ang": 1.698, "bond_order": 0.66, "charge": -0.57, "hydrogen_bonds_accepted": 0, "angle_from_the_leaving_atom": 69}]}, {"point": "intermediate 2", "what": "an intermediate with the bond broken and a new group on the centre", "molecules": "SiH₄O₅ + GeSi₃H₉⁻ + 3 H₂O", "energy_without_thermal_terms_by_ωB97M-V_kJ_per_mol": -120.9, "centre": "Si2", "centre's_charge": 1.95, "centre's_neighbours": [{"atoms": "Si2–Ge5", "group": "Ge(Si)(Si)(Si), which leaves", "length_ang": 4.627, "bond_order": 0, "charge": -0.59}, {"atoms": "Si2–O1", "group": "OH", "length_ang": 1.618, "bond_order": 0.79, "charge": -0.93, "hydrogen_bonds_accepted": 0, "angle_from_the_leaving_atom": 58}, {"atoms": "Si2–O3", "group": "OH", "length_ang": 1.624, "bond_order": 0.77, "charge": -0.94, "hydrogen_bonds_accepted": 0, "angle_from_the_leaving_atom": 122}, {"atoms": "Si2–O4", "group": "OH", "length_ang": 1.627, "bond_order": 0.77, "charge": -0.91, "hydrogen_bonds_accepted": 0, "angle_from_the_leaving_atom": 126}, {"atoms": "Si2–O9", "group": "O(O)", "length_ang": 1.687, "bond_order": 0.62, "charge": -0.56, "hydrogen_bonds_accepted": 1, "angle_from_the_leaving_atom": 54}], "imaginary_modes_counted_as_real_per_cm": ["12i", "7i"]}, {"point": "saddle 3", "what": "Between the two ends of its descents, Ge5–O10 forms and O9–O10 breaks.", "unstable_mode_per_cm": "424i", "that_mode_mostly_changes": ["O9–O10", "Ge5–O10"], "energy_without_thermal_terms_by_ωB97M-V_kJ_per_mol": -76.4, "centre": "Si2", "centre's_charge": 1.94, "centre's_neighbours": [{"atoms": "Si2–Ge5", "group": "Ge(Si)(Si)(Si), which leaves", "length_ang": 4.853, "bond_order": 0, "charge": -0.57}, {"atoms": "Si2–O1", "group": "OH", "length_ang": 1.626, "bond_order": 0.78, "charge": -0.94, "hydrogen_bonds_accepted": 0, "angle_from_the_leaving_atom": 67}, {"atoms": "Si2–O3", "group": "OH", "length_ang": 1.627, "bond_order": 0.77, "charge": -0.93, "hydrogen_bonds_accepted": 0, "angle_from_the_leaving_atom": 164}, {"atoms": "Si2–O4", "group": "OH", "length_ang": 1.635, "bond_order": 0.76, "charge": -0.91, "hydrogen_bonds_accepted": 0, "angle_from_the_leaving_atom": 89}, {"atoms": "Si2–O9", "group": "O(O)", "length_ang": 1.671, "bond_order": 0.65, "charge": -0.61, "hydrogen_bonds_accepted": 1, "angle_from_the_leaving_atom": 62}], "other_changing_bonds": [{"atoms": "Ge5–O10", "length_ang": 2.788, "bond_order": 0.13}, {"atoms": "O9–O10", "length_ang": 1.599, "bond_order": 0.87}]}, {"point": "the products' complex", "molecules": "GeSi₄H₁₁O₄⁻ + 4 H₂O", "energy_without_thermal_terms_by_ωB97M-V_kJ_per_mol": -522.5, "centre": "Si2", "centre's_charge": 1.85, "centre's_neighbours": [{"atoms": "Si2–Ge5", "group": "Ge(O)(Si)(Si)(Si), which leaves", "length_ang": 3.158, "bond_order": 0, "charge": 0.33}, {"atoms": "Si2–O1", "group": "OH", "length_ang": 1.655, "bond_order": 0.72, "charge": -0.95, "hydrogen_bonds_accepted": 0}, {"atoms": "Si2–O3", "group": "O", "length_ang": 1.594, "bond_order": 0.92, "charge": -1.08, "hydrogen_bonds_accepted": 2}, {"atoms": "Si2–O4", "group": "OH", "length_ang": 1.657, "bond_order": 0.72, "charge": -0.95, "hydrogen_bonds_accepted": 0}, {"atoms": "Si2–O9", "group": "O(Ge)", "length_ang": 1.656, "bond_order": 0.7, "charge": -0.99, "hydrogen_bonds_accepted": 0}]}], "barrier": {"at_25_C_kJ_per_mol": {"ωB97M-V": 47.0, "PBE0-D3(BJ)": 42.1, "r²SCAN-D4": 31.5, "LC-ωPBE-D3(BJ)": 60.9, "ωB97M-V in C-PCM": 52.4}, "range_over_the_methods_kJ_per_mol": 29.4, "that_range_as_percent_of_ωB97M-V's_barrier": 63, "by_ωB97M-V_it_runs": "from intermediate 2 to saddle 3", "its_parts_by_ωB97M-V_kJ_per_mol": {"energy_in_a_vacuum": 68.8, "the_continuum": -24.3, "zero_point_energy": -1.7, "thermal_enthalpy": -1.4, "minus_T_times_entropy": 5.6}, "the_same_rise_by_the_structures'_B3LYP-D4_kJ_per_mol": 31.5}, "rates": [{"celsius": 25, "barrier_by_ωB97M-V_kJ_per_mol": 47.0, "log10_of_the_rate_per_second_with_1_mol_per_L_of_etchant": {"ωB97M-V": 4.6, "PBE0-D3(BJ)": 5.4, "r²SCAN-D4": 7.3, "LC-ωPBE-D3(BJ)": 2.1, "ωB97M-V in C-PCM": 3.6}}, {"celsius": 80, "barrier_by_ωB97M-V_kJ_per_mol": 50.3, "log10_of_the_rate_per_second_with_1_mol_per_L_of_etchant": {"ωB97M-V": 5.4, "PBE0-D3(BJ)": 4.7, "r²SCAN-D4": 6.2, "LC-ωPBE-D3(BJ)": 3.7, "ωB97M-V in C-PCM": 5.0}}], "another_path": {"mechanism": "oxidation in several steps", "points": ["the reactants' complex", "saddle 1", "intermediate 1", {"point": "saddle 4", "what": "Between the two ends of its descents, Ge5–O9 forms, Si2–Ge5 breaks and O9–O10 breaks.", "unstable_mode_per_cm": "229i", "that_mode_mostly_changes": ["O9–O10", "Ge5–O9"], "energy_without_thermal_terms_by_ωB97M-V_kJ_per_mol": -58.1, "centre": "Si2", "centre's_charge": 1.7, "centre's_neighbours": [{"atoms": "Si2–Ge5", "group": "Ge(Si)(Si)(Si), which leaves", "length_ang": 2.607, "bond_order": 0.54, "charge": -0.4}, {"atoms": "Si2–O1", "group": "OH", "length_ang": 1.691, "bond_order": 0.66, "charge": -0.88, "hydrogen_bonds_accepted": 1, "angle_from_the_leaving_atom": 93}, {"atoms": "Si2–O3", "group": "OH", "length_ang": 1.676, "bond_order": 0.7, "charge": -0.91, "hydrogen_bonds_accepted": 0, "angle_from_the_leaving_atom": 94}, {"atoms": "Si2–O4", "group": "OH", "length_ang": 1.704, "bond_order": 0.62, "charge": -0.91, "hydrogen_bonds_accepted": 1, "angle_from_the_leaving_atom": 164}, {"atoms": "Si2–O9", "group": "O(O)", "length_ang": 1.71, "bond_order": 0.65, "charge": -0.56, "hydrogen_bonds_accepted": 0, "angle_from_the_leaving_atom": 71}], "other_changing_bonds": [{"atoms": "Ge5–O9", "length_ang": 2.623, "bond_order": 0.12}, {"atoms": "O9–O10", "length_ang": 1.579, "bond_order": 0.86}], "other_imaginary_modes_counted_as_real_per_cm": ["18i"]}, "the products' complex"], "barrier_at_25_C_kJ_per_mol": {"ωB97M-V": 58.9, "PBE0-D3(BJ)": 49.4, "r²SCAN-D4": 36.1, "LC-ωPBE-D3(BJ)": 51.8, "ωB97M-V in C-PCM": 61.6}}, "net_reaction": {"about": "That bond's reaction with the neutral reagent, between separate molecules in the continuum with no explicit water, each at 1 mol/L but for water, which is pure. The path's own products may differ from these, as by taking up water. Against eight measured equilibria, ωB97M-V's net reactions are 28 kJ/mol (109%) too favourable for the four in which HF replaces a borate's OH, and 6 (47%) off on average for the rest.", "smiles": "OO + O[Si](O)(O)[Ge]([SiH3])([SiH3])[SiH3] >> O + O[Si](O)(O)[O][Ge]([SiH3])([SiH3])[SiH3]", "energy_without_thermal_terms_by_ωB97M-V_kJ_per_mol": -458.5}, "other_saddles_or_held_points": {"about": "These are the structures' own B3LYP-D4 energies, with no thermal terms, above the reactants' complex. None is on the paths above.", "list": [{"between": ["the products' complex", "an intermediate with the bond broken and a new group on the centre"], "is_a_saddle": true, "energy_kJ_per_mol": -4.9, "changing_bonds_ang": ["Ge–O 2.76", "O–O 1.65"]}, {"between": ["an intermediate with the bond broken and a new group on the centre", "an adduct"], "is_a_saddle": true, "energy_kJ_per_mol": 12.0, "changing_bonds_ang": ["Si–Ge 2.77"]}, {"between": ["the reactants' complex", "an adduct"], "is_a_saddle": true, "energy_kJ_per_mol": 50.5, "changing_bonds_ang": ["Si–O 2.04", "O–H 1.27", "O–H 1.16"]}]}, "starts_in_the_search": 13320, "doubts": ["Some of these results are doubtful; see the notes after them."], "series": ["Si(OH)₃ bound to a larger piece of Si or SiGe, in which what changes is the group that leaves", "Si(OH)₃–Ge(SiH₃)₃ with each etchant"], "structures_ang": {"the separate cluster": ["O 0.688 -0.786 2.591", "Si 1.306 -0.841 1.064", "O 1.676 -2.378 0.600", "O 2.798 -0.146 0.975", "Ge -0.322 0.211 -0.314", "Si -2.354 -1.042 -0.226", "Si -0.700 2.427 0.498", "Si 0.509 0.283 -2.552", "H 1.200 -1.163 3.326", "H 0.960 -3.030 0.549", "H 2.882 0.796 1.188", "H -2.115 -2.440 -0.671", "H -2.881 -1.069 1.163", "H -3.380 -0.432 -1.111", "H -1.266 2.380 1.871", "H -1.651 3.151 -0.385", "H 0.579 3.183 0.537", "H 0.765 -1.093 -3.050", "H 1.781 1.051 -2.602", "H -0.475 0.938 -3.451"], "the reactants' complex": ["O 0.987 0.461 -3.651", "Si 0.863 0.640 -2.012", "O 2.375 0.553 -1.393", "O 0.178 2.119 -1.878", "Ge -0.565 -1.046 -1.079", "Si -1.365 -2.370 -2.906", "Si -2.506 -0.057 -0.099", "Si 0.576 -2.551 0.379", "O 0.507 1.305 2.258", "O 0.889 2.053 3.455", "O -0.059 3.161 0.542", "O -1.031 -0.632 3.203", "O 2.781 0.648 1.212", "H 1.395 -0.348 -3.992", "H 2.516 0.567 -0.398", "H 0.082 2.519 -0.962", "H -2.142 -1.531 -3.857", "H -2.248 -3.472 -2.437", "H -0.227 -2.977 -3.648", "H -3.300 -1.065 0.651", "H -2.174 1.062 0.815", "H -3.363 0.481 -1.190", "H 1.572 -3.324 -0.412", "H -0.381 -3.518 0.980", "H 1.296 -1.858 1.474", "H 0.039 2.403 3.771", "H 0.161 2.433 1.223", "H 0.626 3.836 0.660", "H -0.459 0.102 2.822", "H -1.915 -0.245 3.268", "H 1.891 0.883 1.651", "H 3.002 -0.233 1.549"], "saddle 1": ["O 1.344 -1.519 -0.854", "Si 1.584 -0.471 0.398", "O 3.247 -0.286 0.172", "O 1.548 -1.092 1.932", "Ge 0.688 1.719 0.088", "Si 2.380 3.404 0.238", "Si -0.187 1.857 -2.130", "Si -1.071 2.170 1.626", "O -0.860 -0.712 0.776", "O -1.067 -1.573 1.942", "O -1.042 -2.686 -1.718", "O -2.896 -1.025 -0.716", "O -0.984 -4.018 0.679", "H 0.438 -1.829 -1.066", "H 3.718 0.188 0.871", "H 0.630 -1.327 2.216", "H 3.083 3.342 1.549", "H 3.407 3.235 -0.827", "H 1.809 4.772 0.100", "H -0.722 3.213 -2.430", "H -1.292 0.882 -2.333", "H 0.872 1.559 -3.132", "H -0.878 1.440 2.905", "H -2.408 1.843 1.068", "H -1.104 3.624 1.971", "H -1.067 -2.482 1.549", "H -1.819 -2.092 -1.535", "H -1.150 -3.024 -2.619", "H -2.102 -0.840 -0.080", "H -3.026 -0.201 -1.209", "H -0.972 -3.667 -0.243", "H -0.105 -4.404 0.811"], "intermediate 1": ["O 1.974 0.447 -0.201", "Si 0.646 -0.571 -0.736", "O 0.754 0.035 -2.318", "O 1.473 -2.045 -0.552", "Ge -0.676 0.212 1.148", "Si -2.041 2.096 0.605", "Si -2.215 -1.456 1.890", "Si 0.657 0.816 3.037", "O -0.911 -1.411 -1.091", "O -1.003 -2.039 -2.424", "O 0.358 -4.267 -1.577", "O 1.751 3.157 -0.084", "O 0.348 2.798 -2.510", "H 2.733 0.439 -0.808", "H 0.160 -0.456 -2.912", "H 2.403 -1.960 -0.297", "H -2.738 1.885 -0.692", "H -1.247 3.350 0.498", "H -3.088 2.324 1.641", "H -1.568 -2.796 1.962", "H -2.748 -1.158 3.250", "H -3.386 -1.567 0.979", "H -0.174 1.037 4.254", "H 1.635 -0.259 3.362", "H 1.426 2.066 2.794", "H -0.594 -2.926 -2.260", "H 0.937 -4.668 -2.242", "H 0.901 -3.554 -1.153", "H 1.799 2.167 -0.036", "H 1.184 3.415 0.658", "H 0.790 3.069 -1.677", "H 0.461 1.821 -2.509"], "saddle 2": ["O -1.438 -0.899 -2.393", "Si -0.253 -1.062 -1.255", "O 0.398 -2.536 -1.692", "O 1.094 -0.121 -1.498", "Ge -1.364 1.422 0.043", "Si 0.066 1.965 1.897", "Si -1.516 3.598 -0.978", "Si -3.484 1.339 1.162", "O -0.756 -1.373 0.337", "O -0.428 -2.760 0.812", "O 3.116 -3.095 -1.743", "O 1.733 -1.990 2.180", "O 3.230 -1.019 0.118", "H -1.967 -0.091 -2.310", "H 0.204 -3.215 -1.019", "H 3.377 -1.796 -0.469", "H 0.254 0.791 2.804", "H 1.438 2.332 1.431", "H -0.370 3.089 2.782", "H -0.212 4.010 -1.582", "H -2.502 3.617 -2.101", "H -1.914 4.726 -0.080", "H -3.575 0.161 2.076", "H -4.613 1.189 0.194", "H -3.832 2.528 2.001", "H 0.948 0.835 -1.439", "H 3.518 -2.856 -2.591", "H 2.160 -2.875 -1.841", "H 1.457 -1.217 2.698", "H 2.311 -1.620 1.461", "H 0.378 -2.550 1.371", "H 2.542 -0.525 -0.376"], "intermediate 2": ["O 0.454 -1.133 2.278", "Si -1.029 -0.786 2.822", "O -1.144 0.580 3.692", "O -1.484 -2.085 3.690", "Ge 0.031 -0.723 -1.681", "Si 2.068 -1.975 -1.329", "Si -0.318 -1.548 -3.925", "Si 1.181 1.279 -2.383", "O -2.113 -0.499 1.561", "O -2.137 -1.612 0.630", "O 1.819 1.044 1.533", "O -2.079 1.983 0.250", "O -0.312 2.667 2.191", "H 1.008 -0.373 1.943", "H -0.858 1.426 3.255", "H -2.400 -2.148 3.999", "H 1.797 -3.419 -1.043", "H 2.838 -1.484 -0.144", "H 3.061 -1.988 -2.451", "H -0.776 -2.973 -3.936", "H 0.857 -1.514 -4.853", "H -1.394 -0.796 -4.646", "H 0.245 2.369 -2.805", "H 1.981 1.884 -1.267", "H 2.155 1.142 -3.511", "H -1.513 -1.292 -0.098", "H 1.984 1.126 0.580", "H 1.158 1.747 1.733", "H -1.656 1.835 -0.610", "H -2.160 1.082 0.633", "H -0.317 3.598 2.461", "H -0.948 2.585 1.432"], "saddle 3": ["O 0.822 -0.163 2.142", "Si -0.678 -0.655 2.532", "O -1.137 -0.253 4.041", "O -0.745 -2.289 2.497", "Ge 0.165 -0.689 -2.247", "Si 1.772 -2.077 -1.106", "Si -0.535 -2.322 -3.875", "Si 1.748 0.486 -3.640", "O -1.809 0.063 1.535", "O -1.369 -0.366 0.059", "O 1.079 2.020 0.592", "O -1.400 2.795 1.587", "O -1.228 2.437 4.348", "H 0.948 0.629 1.552", "H -1.190 0.721 4.237", "H -0.285 -2.739 1.772", "H 1.106 -2.962 -0.096", "H 2.759 -1.269 -0.326", "H 2.600 -3.001 -1.945", "H -1.335 -3.420 -3.250", "H 0.552 -3.014 -4.638", "H -1.428 -1.730 -4.919", "H 2.748 -0.346 -4.383", "H 1.072 1.310 -4.690", "H 2.561 1.455 -2.841", "H -0.874 0.425 -0.243", "H 1.021 1.781 -0.348", "H 0.216 2.443 0.805", "H -1.746 1.880 1.473", "H -2.042 3.381 1.158", "H -2.026 2.745 4.806", "H -1.342 2.726 3.413"], "the products' complex": ["O -0.202 -2.745 -0.151", "Si 0.587 -1.484 0.575", "O -0.321 -0.682 1.611", "O 1.915 -2.209 1.252", "Ge 0.361 0.828 -1.563", "Si 2.103 1.600 -3.017", "Si -0.356 2.514 -0.010", "Si -1.468 -0.175 -2.758", "O 1.188 -0.504 -0.617", "O 3.295 -0.396 2.827", "O -2.949 -2.792 0.034", "O -2.882 -0.479 1.435", "O 0.884 0.699 3.443", "H -1.187 -2.772 -0.088", "H 0.823 1.631 3.187", "H 2.486 -1.605 1.783", "H 1.594 2.705 -3.870", "H 2.572 0.492 -3.889", "H 3.250 2.098 -2.214", "H -0.478 3.809 -0.733", "H -1.675 2.188 0.588", "H 0.651 2.669 1.071", "H -2.582 -0.510 -1.836", "H -1.966 0.783 -3.781", "H -1.011 -1.414 -3.439", "H 2.472 0.095 3.092", "H 3.798 0.232 2.287", "H -3.311 -2.631 -0.851", "H -3.042 -1.923 0.509", "H -1.864 -0.521 1.497", "H 0.383 0.189 2.717", "H -3.070 0.311 0.907"], "saddle 4": ["O 1.322 -0.856 -1.721", "Si 1.450 -0.168 -0.182", "O 2.504 1.131 -0.086", "O 2.568 -1.319 0.393", "Ge -0.664 1.319 -0.523", "Si -2.655 0.026 -0.796", "Si -0.549 2.713 -2.478", "Si -1.089 2.840 1.269", "O 0.312 -0.551 1.036", "O 0.706 -1.651 2.097", "O 0.654 0.151 4.211", "O -0.794 -3.623 0.735", "O 0.458 -3.476 -1.776", "H 0.730 -0.415 -2.347", "H 2.155 1.996 -0.341", "H 3.482 -1.232 0.096", "H -3.072 -0.588 0.495", "H -3.820 0.806 -1.307", "H -2.425 -1.088 -1.759", "H 0.589 3.672 -2.394", "H -1.786 3.519 -2.692", "H -0.341 1.898 -3.709", "H -1.309 2.104 2.547", "H -2.281 3.710 1.055", "H 0.076 3.745 1.483", "H 1.631 -1.823 1.797", "H 0.687 -0.507 3.480", "H 0.062 0.844 3.883", "H -0.294 -2.968 1.266", "H -0.363 -3.592 -0.148", "H 0.825 -2.561 -1.783", "H 1.234 -4.056 -1.801"]}, "notes_on_the_results": {"doubts": ["Another path's highest level is nearly as low, and its barrier differs by over 10 kJ/mol. Which of the two is taken is uncertain."]}, "run_times": ["search by a learned potential (OrbMol-v2) plus a model of solvation, 3 runs (32 atoms): 379 to 877 s each on 32 vCPUs (AMD EPYC, Intel Xeon).", "convergence of saddles, with the descents to their ends, by B3LYP-D4 in C-PCM water, in PySCF, 7 runs (32 atoms): 915 to 1,622 s each on 16 vCPUs (AMD EPYC, Intel Xeon).", "relaxation of the lowest candidates by B3LYP-D4 in C-PCM water, in PySCF, 5 runs (32 atoms): 217 to 3,745 s each on 16 vCPUs (AMD EPYC, Intel Xeon).", "vibrations by B3LYP-D4 in C-PCM water, in PySCF, 8 runs (32 atoms): 876 to 2,133 s each on 32 vCPUs (AMD EPYC, Intel Xeon).", "def2-TZVPD single points in PySCF, in four functionals in SMD water, and in ωB97M-V also in C-PCM and a vacuum, 11 runs (32 atoms): 941 to 1,341 s each on 8 vCPUs (AMD EPYC, Intel Xeon).", "search by a learned potential (OrbMol-v2) plus a model of solvation, 4 runs (12 to 21 atoms): 128 to 329 s each on 16 vCPUs (AMD EPYC).", "relaxation of the lowest candidates by B3LYP-D4 in C-PCM water, in PySCF, 2 runs (20 to 21 atoms): 352 to 593 s each on 8 vCPUs (Intel Xeon).", "vibrations by B3LYP-D4 in C-PCM water, in PySCF, 2 runs (20 to 21 atoms): 428 to 605 s each on 16 vCPUs (AMD EPYC, Intel Xeon).", "relaxation of the lowest candidates by B3LYP-D4 in C-PCM water, in PySCF, 4 runs (3 to 12 atoms): 17 to 139 s each on 4 vCPUs (AMD EPYC).", "vibrations by B3LYP-D4 in C-PCM water, in PySCF, 4 runs (3 to 12 atoms): 7 to 170 s each on 4 vCPUs (AMD EPYC).", "search by a learned potential (OrbMol-v2) plus a model of solvation, with no result as it stopped with an error: 42 s on 16 vCPUs (Intel Xeon).", "def2-TZVPD single points in PySCF, in four functionals in SMD water, and in ωB97M-V also in C-PCM and a vacuum, 6 runs (3 to 21 atoms): 18 to 615 s each on 4 vCPUs (AMD EPYC, Intel Xeon).", "search by a learned potential (OrbMol-v2) plus a model of solvation, 2 runs (3 to 4 atoms): 10 to 60 s each on 4 vCPUs (AMD EPYC)."]}